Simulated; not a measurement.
{"formula": "LaTe3", "space_group": "Cmcm", "property": "sound speeds, the Debye temperature, and rough estimates of the thermal conductivity", "method": {"name": "Christoffel's equation for sound, starting from the crystal as relaxed in r²SCAN", "program": "dft", "run_in": "r²SCAN", "by_quantity": ["Debye temperature, longitudinal speed of sound, transverse speed of sound: r²SCAN, from the elastic constants"], "in_general": "The elastic constants, from strained cells in the ground state's own method, give the speeds and the Debye temperature. Cahill's model gives the conductivity of a glass, and Slack's formula a rough one for the crystal, with no scattering calculated and the anharmonicity guessed from Poisson's ratio. In our test on 51 measured crystals, with r²SCAN's elastic constants, Slack's was typically off by a factor of 2.6, either way. The ground state's own program gives the stresses. Our own scripts fit the elastic constants to them, and apply the published formulas.", "caveats": ["r²SCAN has no long-range dispersion forces, so any speed that rests on contacts between neutral layers, chains or molecules is unsure."]}, "notes": ["r²SCAN has no long-range dispersion forces, so any speed that rests on contacts between neutral layers, chains or molecules is unsure."], "caution": "Some of these results are doubtful; see the notes after them.", "values": {"longitudinal_sound_speed_of_a_polycrystal_in_km/s": 2.97, "shear_sound_speed_of_a_polycrystal_in_km/s": 1.69, "Debye_mean_of_the_sound_speeds_in_km/s": 1.71, "highest_sound_speed_in_any_direction_in_km/s": 4.31, "lowest_sound_speed_in_any_direction_in_km/s": 1.15, "acoustic_impedance_of_a_polycrystal_in_MRayl": 19.3, "Debye_temperature_from_the_elastic_constants_in_K": 158, "least_lattice_thermal_conductivity_at_300_K_by_Cahill's_model_in_W/(m_K)": 0.33, "lattice_thermal_conductivity_at_300_K_by_Slack's_formula_in_W/(m_K)": null}, "structure": {"cell": {"a": 4.451, "b": 27.229, "c": 4.405}, "sites": [["La", "4c", 0, 0.1706, 0.25], ["Te", "4c", 0, 0.2949, 0.25], ["Te", "4c", 0, 0.5736, 0.25], ["Te", "4c", 0, 0.9266, 0.25]], "relaxed_in": "r²SCAN", "starting_structure": "a calculated one from the Materials Project"}, "notes_on_the_results": {"notes": ["Sound, from the elastic constants by the DFT code's r²SCAN: in a polycrystal 2.97 km/s lengthwise and 1.69 in shear, from a bulk modulus of 32.5 GPa, a shear modulus of 18.6 GPa and a density of 6.49 g/cm³. Its acoustic impedance is 19.3 MRayl.", "The three waves' speeds in km/s are 3.79, 2.71 and 1.15 along a; 2.22, 1.16 and 1.15 along b; 3.77, 2.71 and 1.16 along c. Over all directions they range from 1.15 to 4.31.", "Debye temperature: 158 K, from a mean speed of 1.71 km/s, which is over the single crystal's directions and weights the slowest waves most.", "Cahill's model gives 0.33 W/(m K) at 300 K for the conductivity that its lattice would have as a glass, which is roughly the least that it could have.", "In r²SCAN it is a metal, whose electrons carry and scatter heat, so Slack's estimate is left out.", "A strain moves atoms by up to 0.11 Å, so a constant may depend on the strain's size."]}, "run_times": {"this_calculation": ["r²SCAN relaxation in a fixed cell for the elastic constants, 15 runs (8 atoms, 15×15×15 k-mesh): from 2.2 min (3 steps) to 9.2 min (5 steps) on 16 vCPUs, summing to 92 min.", "r²SCAN single point for the elastic constants (8 atoms, 15×15×15 k-mesh): 78 s on 16 vCPUs (Intel Xeon).", "Together these used 25 vCPU-hours."]}}